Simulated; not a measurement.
{"formula": "Ba4Nd2Cu2O9", "space_group": "P-4n2", "property": "electric field gradients and quadrupole couplings", "method": {"name": "r²SCAN+U (U = 3 eV on Cu)", "program": "our DFT code", "known_error": "In our tests on 74 crystals, none a known magnet or with a U, 83 quadrupole couplings lay typically 10% from the measured ones, but small ones can be far off, and in four salts with nearly degenerate d orbitals Fe's Mössbauer splittings were mostly 1.6 to 3 times too large."}, "notes": ["The gradients are for atoms at rest. Vzz is the tensor's principal value of largest size. A coupling is the size of eQVzz/h, for the isotope's tabulated quadrupole moment Q (Stone, IAEA, INDC(NDS)-0833, 2021). A site's number counts its element's sites in the structure's order.", "The gradients are those of the magnetic state, whose order, uneven filling of the orbitals or slight distortion can give a site a gradient or an asymmetry that the structure's symmetry forbids. Where it makes a site's atoms differ, the largest is given. An NQR line leaves out the hyperfine field of that order, which would split it.", "Any hyperfine field from the 4f moments of Nd is left out.", "The remaining notes are on the crystal's structure and ground state.", "Nd is calculated as trivalent, with its 4f electrons held in the core, so their moment and levels are left out. Its PAW file is pslibrary's, regenerated with an added f projector that was set by agreement with VASP.", "In our tests on ten oxides and oxychlorides of divalent Cu, the gap in r²SCAN with a U missed measured ones by 0.4 eV on average, and was from 1.0 too narrow to 0.4 too wide.", "r²SCAN+U can choose the wrong magnetic order, or give one to a crystal that really has none."], "caution": "The crystal's structure or ground state is in some doubt; see the notes after the results.", "structure": {"cell": {"a": 11.981, "c": 3.87}, "sites": [["Ba", "8i", 0.1118, 0.1707, 0.7568], ["Nd", "4f", 0.3884, 0.1116, 0.25], ["Cu", "4f", 0.103, 0.397, 0.25], ["O", "2a", 0, 0, 0], ["O", "4f", 0.2526, 0.2474, 0.25], ["O", "4g", 0.4076, 0.9076, 0.25], ["O", "8i", 0.0243, 0.7115, 0.2506]], "relaxed_in": "r²SCAN+U (U = 3 eV on Cu)", "starting_structure": "a measured one from the Crystallography Open Database"}, "values": {"sites": {"Ba": {"Vzz_1e21_V_per_m2": -13.0, "asymmetry": 0.79, "isotope": "137Ba", "quadrupole_coupling_size_MHz": 74.2, "highest_NQR_line_MHz": 40.8}, "Nd": {"Vzz_1e21_V_per_m2": null}, "Cu": {"Vzz_1e21_V_per_m2": -7.63, "asymmetry": 0.06, "Vzz_axis": "at right angles to c", "isotope": "63Cu", "quadrupole_coupling_size_MHz": 40.6, "highest_NQR_line_MHz": 20.3}, "O1": {"Vzz_1e21_V_per_m2": 3.08, "asymmetry": 0.0, "isotope": "17O", "quadrupole_coupling_size_MHz": 1.91, "highest_NQR_line_MHz": 0.572}, "O2": {"Vzz_1e21_V_per_m2": -0.59, "asymmetry": 0.2, "isotope": "17O", "quadrupole_coupling_size_MHz": 0.362, "highest_NQR_line_MHz": 0.108}, "O3": {"Vzz_1e21_V_per_m2": 10.0, "asymmetry": 0.28, "isotope": "17O", "quadrupole_coupling_size_MHz": 6.2, "highest_NQR_line_MHz": 1.83}, "O4": {"Vzz_1e21_V_per_m2": 5.41, "asymmetry": 0.17, "isotope": "17O", "quadrupole_coupling_size_MHz": 3.35, "highest_NQR_line_MHz": 1.0}}}, "ground_state": {"method": "r²SCAN+U", "program": "our DFT code", "energy_above_hull_meV_per_atom": 0, "magnetic_order_without_4f_moments": "antiferromagnetic"}, "notes_on_the_results": {"notes": ["In 10²¹ V/m², Vzz comes out as −8.39 (asymmetry 0.17) at Nd. That isn't given as a value, since the 4f electrons are frozen as a round shell, which leaves out their own gradient.", "Among the atoms of Cu, Vzz lies along 2 different directions.", "By Löwdin's projections, Cu's d orbitals hold 9.35 electrons, and dxy + dx²−y² − (dxz + dyz)/2 − dz² is −0.52, with z along the axis of Vzz. These counts move charge from anions to cations, so they compare only between sites with like neighbours, and to about 0.03 electron. A positive imbalance makes Vzz more positive, but uneven p orbitals, which aren't counted, often outweigh it.", "The remaining notes are on the crystal's structure and ground state.", "The electrons with a U may settle in several states, and this is the lowest that a search found in this cell."]}, "run_times": {"this_property": ["Our DFT code, r²SCAN+U single point with electric field gradients (68 atoms, 54 k-points, spin-polarised): 4.7 min on 16 vCPUs (AMD EPYC).", "Our DFT code, r²SCAN+U single point (68 atoms, 54 k-points, spin-polarised): 4.8 min on 16 vCPUs (AMD EPYC).", "Together these used 2.5 vCPU-hours."]}}